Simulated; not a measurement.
{"formula": "Mg6Ni2Sn", "space_group": "Immm", "property": "optical response and colour of a metal", "method": {"name": "r²SCAN", "program": "dft", "known_error": "In our tests on 21 metals, its reflectance near 633 nm missed the measured one by 4 percentage points in the median, but by 19 to 28 in copper, TiN and AuAl₂, and in an earlier test by 38 in VN."}, "notes": ["The spectrum is that of independent particles, without local fields or spin–orbit coupling. The free electrons' damping isn't calculated, but taken as 0.1 eV. The transitions between bands are smeared by 0.1 eV, and their lifetimes, which would smooth peaks and dips, are left out.", "A reflectance is a flat surface's at normal incidence, and the colour is that of its mirror reflection in daylight. They and ε are means over polarisations. The film is free-standing and has that mean ε, and the sunlight is AM1.5G. The sphere is far smaller than the wavelength, and a value for a range is a mean over photon energy. The dip is the lowest clear local minimum from 390 to 750 nm, and its place is only rough.", "The lowest plasmon is taken as the first energy at which ε₁ rises through zero with an ε₂ under 2, or under 5 if that zero is sharp. The strongest peak of energy loss can lie far higher. Over 8 eV ε₁ often grazes zero, so the plasmon can be many eV wide, and another zero could have counted. Its energy hasn't been tested against measurement."], "structure": {"cell": {"a": 8.239, "b": 8.912, "c": 9.363}, "sites": [["Mg", "8l", 0, 0.187, 0.167], ["Mg", "8m", 0.2869, 0, 0.2508], ["Mg", "8n", 0.3164, 0.2868, 0], ["Ni", "4e", 0.1674, 0, 0], ["Ni", "4i", 0, 0, 0.3775], ["Sn", "2b", 0, 0.5, 0.5], ["Sn", "2d", 0.5, 0, 0.5]], "relaxed_in": "r²SCAN", "starting_structure": "a calculated one from the Alexandria database"}, "values": {"unscreened_plasma_energy_of_free_electrons_eV": 3.83, "least_unscreened_plasma_energy_over_polarisations_eV": 3.56, "polarisation_of_plasmon_and_onset": "along c", "lowest_plasmon_eV": 12.09, "interband_onset_eV": null, "reflectance_percent": {"450 nm": 65, "550 nm": 63, "633 nm": 64, "650 nm": 64}, "permittivity_at_633_nm": {"ε1": -9.0, "ε2": 23}, "dip_in_reflectance": {"wavelength_nm": 570, "reflectance_percent": 63}, "interband_ε2": {"0.5 eV": 96, "0.75 eV": 61, "1 eV": 37, "1.25 eV": 30, "1.5 eV": 28, "2 eV": 22, "3 eV": 13, "5 eV": 3.1}, "plasmonic_quality_−ε1/ε2_at_633_nm": 0.4, "colour_CIELAB": {"L*": 84, "a*": 0, "b*": -1, "C*": 1}, "sunlight_absorbed_by_an_opaque_piece_percent": 32, "daylight_through_a_10_nm_film_percent": 20, "width_of_hyperbolic_range_eV": 0.0, "absorption_of_a_small_sphere_in_water_um2_per_um3": {"400 to 700 nm": 14, "700 to 1350 nm": 4.5}, "mean_interband_ε2_from_800_to_2500_nm": 46}, "ground_state": {"method": "r²SCAN", "program": "dft", "energy_above_hull_meV_per_atom": 58, "magnetic_order": "none"}, "notes_on_the_results": {"notes": ["The free electrons' plasma energy is 3.83 eV (3.6 along a, 3.8 along b and 4.1 along c). The plasmon is given for light polarised along c, where the crystal conducts best. With the transitions between bands, the lowest plasmon lies at 12.09 eV, where that polarisation's ε₁ rises through zero and ε₂, with the free electrons' part, is 0.47.", "For light polarised along c, the ε₂ of the transitions between bands is already over 1 at 0.3 eV, the lowest energy that is looked at, so no onset is given. A clear window, in which it stays under 1 just above the plasmon, is looked for only where the plasmon lies under 5 eV.", "At 633 nm, depending on the polarisation, it reflects 64% along a, 62% along b and 66% along c, a contrast of 4 points.", "The absorption of a small sphere of it in water has no strong, clear peak between 0.5 and 5 eV, but rises to 150 μm² per μm³ by 5 eV. The sphere's plasmon needs ε₁ near −3.5 and a small ε₂."]}, "run_times": {"this_property": ["r²SCAN single point with independent-particle optics (18 atoms, 192 k-points, 48-point k-mesh for the optics, 231 bands, k·p interpolation between the k-points): 69 s on 16 vCPUs (Intel Xeon)."]}}